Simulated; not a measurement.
{"formula": "Ba5Zn5Ga2", "space_group": "C2/m", "property": "plasma frequency and Fermi velocity", "method": {"name": "r²SCAN", "program": "The DFT code and BoltzTraP2 26.3.1", "known_error": "In our tests on 28 metals, its plasma frequencies missed the measured ones by 13% in the median and were mostly too high, most of all in the magnets Fe and FeSn, at 1.7 and 2.6 times the measured."}, "notes": ["BoltzTraP2 interpolated the bands from 1130 irreducible k-points. The sums over the Fermi surface are at 300 K, without spin–orbit coupling. The plasma frequency is Drude's, unscreened. All electrons are taken to have one mean free path λ, which isn't calculated. Correlations that make electrons heavier are left out.", "These are the figures of the magnetic order that is given, and can change much with that order."], "caution": "The crystal's structure or ground state is in some doubt; see the notes after the results.", "structure": {"cell": {"a": 17.428, "b": 4.5, "c": 13.173, "beta": 129.71}, "sites": [["Ba", "2a", 0, 0, 0], ["Ba", "4i", 0.3171, 0, 0.4266], ["Ba", "4i", 0.3858, 0, 0.197], ["Zn", "2c", 0, 0, 0.5], ["Zn", "4i", 0.0785, 0, 0.3121], ["Zn", "4i", 0.2939, 0, 0.8344], ["Ga", "4i", 0.3906, 0, 0.7388]], "relaxed_in": "r²SCAN", "starting_structure": "a calculated one from the Alexandria database"}, "values": {"plasma_frequency_eV": 1.98, "rms_fermi_velocity_1e5_m_per_s": 2.81, "resistivity_times_mean_free_path_1e-16_ohm_m2": 37.9, "lowest_plasma_frequency_eV": 1.57, "highest_plasma_frequency_eV": 2.29, "resistivity_times_mean_free_path_along_best_axis_1e-16_ohm_m2": 27.8, "resistivity_times_mean_free_path_along_worst_axis_1e-16_ohm_m2": 56.7, "spin_polarisation_of_current_percent": 4}, "ground_state": {"method": "r²SCAN", "program": "dft", "energy_above_hull_meV_per_atom": 83, "magnetic_order": "ferromagnetic", "kind_of_order_is_decided_in_this_method": false}, "notes_on_the_results": {"notes": ["The plasma frequency is 2.29 eV along b, 2.01 at 2° from a and 1.57 at 2° from the normal to the ab plane, with a root mean square of 1.98.", "The resistivity times λ is 27.8 × 10⁻¹⁶ Ω m² along b, 39.2 at 4° from a and 56.7 at 4° from the normal to the ab plane, with a harmonic mean of 37.9.", "The mean plasma frequency is 1.43 eV for the majority spin and 1.37 eV for the minority spin, which add in squares. In these sums the two spins have 0.32 and 0.31 states per eV and atom, with root-mean-square velocities of 2.83 and 2.78 × 10⁵ m/s. With one relaxation time, the current's spin polarisation is 4%, in favour of the majority spin.", "The remaining notes are on the crystal's structure and ground state.", "The magnetic order is undecided, since no order with opposed spins was tried. DFT often gives a metal weak moments that the real one lacks, so this one's may not be real."]}, "run_times": {"this_property": ["r²SCAN single point with band energies, 8 runs (12 atoms, 240 k-points, spin-polarised): from 56 s (bands at 55 k-points) to 2.0 min (bands at 320 k-points) on 16 vCPUs, summing to 11 min.", "BoltzTraP2, band interpolation and Boltzmann transport, 4 runs (12 atoms): from 3 s (20 bands, 148 irreducible k-points) to 9 s (20 bands, 1,130 irreducible k-points) on 4 vCPUs (AMD EPYC), summing to 21 s.", "Together these used 3.0 vCPU-hours."]}}